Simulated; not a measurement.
{"formula": "Nd3Co11B4", "space_group": "P6/mmm", "property": "magnetic moments under pressure", "method": {"name": "r²SCAN, from cells of slightly less and more volume with the shape and atoms relaxed, at 0 K", "program": "our DFT code", "known_error": "In our tests of r²SCAN on three strongly magnetic metals, the net moment's fall with pressure was within 12% of the measured one in two of them, but three times too small in YFe₂, and in 29 crystals whose d ln m/d ln V was 1 or more, another meta-GGA found no magnetic order in half, and typically differed by a factor of two in the rest; none of those tests used our PAW files with 4f in the core."}, "notes": ["The remaining notes are on the crystal's structure and ground state.", "Nd is calculated as trivalent, with its 4f electrons held in the core, so their moment and levels are left out. Its PAW file is pslibrary's, regenerated with an added f projector that was set by agreement with VASP.", "r²SCAN puts the magnetic metals Cr, Fe and Co too low in energy beside many of their compounds, so one that has been made can seem unstable, most of all where that element is among its competing phases.", "r²SCAN can give a metal moments that are too large, or that the real one lacks, and can choose the wrong order."], "caution": "Some of these results are doubtful; see the notes after them.", "values": {"log_moment_slope_with_log_volume": 1.63, "hydrostatic_bulk_modulus_GPa": 165}, "structure": {"cell": {"a": 5.129, "c": 9.666}, "sites": [["Nd", "1a", 0, 0, 0], ["Nd", "2e", 0, 0, 0.344], ["Co", "2c", "1/3", "2/3", 0], ["Co", "3g", 0.5, 0, 0.5], ["Co", "6i", 0.5, 0, 0.2014], ["B", "4h", "1/3", "2/3", 0.3517]], "relaxed_in": "r²SCAN", "starting_structure": "a measured one from the Crystallography Open Database"}, "ground_state": {"method": "r²SCAN", "program": "our DFT code", "energy_above_hull_meV_per_atom": 73, "magnetic_order_without_4f_moments": "ferromagnetic"}, "notes_on_the_results": {"notes": ["Those differ slightly, which adds to the error of any difference between the runs, and can by itself fail a check.", "With 2% less and more volume (steps of 0.02 in ln V), and the shape and atoms relaxed, in the same magnetic order, the pressure changes by +3.41 and −3.20 GPa, which is a bulk modulus of 165 GPa. Each 1% of volume changes a by 0.31% and c by 0.37%.", "The integral of the spin density's size, which is 0.83 μB per atom, changes by −3.75% when squeezed and by +2.77% when stretched, so d ln m/d ln V is 1.63. The net moment changes by −0.370 and +0.225 μB per formula unit.", "Its elastic constants didn't settle whether the structure is mechanically stable, and these results are for it with its symmetry kept."]}, "run_times": {"this_property": ["Our DFT code, r²SCAN relaxation in a fixed cell, 4 runs (18 atoms, 500 k-points, spin-polarised): from 29 s (3 steps) to 45 s (4 steps) on 16 vCPUs (AMD EPYC), summing to 2.5 min.", "Our DFT code, r²SCAN relaxation in a fixed cell, 3 runs (18 atoms, 500 k-points, spin-polarised): from 84 s (3 steps) to 2.9 min (5 steps) on 16 vCPUs (AMD EPYC), summing to 6.0 min.", "Together these used 2.3 vCPU-hours."]}}